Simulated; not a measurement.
{"formula": "MgZrPtZn", "space_group": "F-43m", "property": "orbital make-up of the electronic states", "method": {"name": "r²SCAN, with Löwdin's projections of the states", "program": "our DFT code", "known_error": "In our tests on 61 crystals, our DFT code and VASP agreed within 0.05 eV on a centre and 1 point on a share nine times in ten, but another choice of orbitals often changes a share by 10 to 60% of itself, and typically moves a centre by 0.1 eV, or by 0.3 for an early metal's d and 0.7 for a metal's p."}, "notes": ["Our DFT code projects the states on free atoms' orbitals, made orthogonal by Löwdin's method, and our own script averages over energy, so counts and shares are approximate.", "A shell's centre is the mean energy of the middle 80% of its filled states, over all its element's atoms, and its marks are the means around their 10% and 90% points. Its count includes its share of the bonds, so a formally empty shell has one too.", "In our tests against measurement (in arXiv:1505.05245 and arXiv:2007.11150), r²SCAN put the d states of Zn and Cd 1.6 to 3.2 eV too high.", "Energies are from the Fermi level, and states are counted down to −12 eV, or −17 for Zr 4d and Zn 3d. A shell may have gaps between its marks, so its centre is a mean and needn't be a level. Weight in a distant band can pull a mark far out, and the centre too.", "Densities of states are of both spins, and are converged to about 5%, except beside narrow peaks and in dips. Those at the Fermi level are averaged over about 0.1 eV, so beside a steep edge they take in its tail.", "The rest of the states lies in shells that aren't named, such as most elements' outer s, or in no orbital, as between the atoms. Most metals' empty p shells aren't projected on, so their neighbours' counts and shares take in part of that weight.", "These states are calculated without spin–orbit coupling, which would split Pt 5d."], "structure": {"cell": {"a": 6.502}, "sites": [["Mg", "4a", 0, 0, 0], ["Zr", "4b", 0.5, 0.5, 0.5], ["Pt", "4c", 0.25, 0.25, 0.25], ["Zn", "4d", 0.75, 0.75, 0.75]], "relaxed_in": "r²SCAN", "starting_structure": "a calculated one from the Open Quantum Materials Database"}, "values": {"filled_shells": {"Zr 4d": {"electrons_per_atom": 3.6, "centre_eV": -2.22, "lower_mark_eV": -5.2, "upper_mark_eV": -0.2}, "Pt 5d": {"electrons_per_atom": 9.1, "centre_eV": -3.61, "lower_mark_eV": -4.6, "upper_mark_eV": -2.4}, "Zn 3d": {"electrons_per_atom": 10.0, "centre_eV": -7.47, "lower_mark_eV": -7.6, "upper_mark_eV": -7.4}}, "states_at_the_fermi_level_per_eV_per_atom": 0.46, "mean_states_per_eV_per_atom_in_ranges_from_the_fermi_level": {"−1.5 to 0 eV": 0.59, "−0.3 to 0 eV": 0.61, "0 to 0.3 eV": 0.19, "0 to 1.5 eV": 0.27}, "shares_at_the_fermi_level_percent": {"Zr 4d": 64, "Pt 5d": 11, "Zn 3d": 1, "the rest": 24}, "states_at_the_fermi_level_per_eV_per_atom_of_its_element": {"Zr 4d": 1.18, "Pt 5d": 0.21, "Zn 3d": 0.019}}, "ground_state": {"method": "r²SCAN", "program": "our DFT code", "energy_above_hull_meV_per_atom": 7, "magnetic_order": "none"}, "notes_on_the_results": {"notes": ["Within 1.5 eV of the Fermi level the density of states, per eV and atom and averaged over about 0.1 eV, is highest (0.71) at −1.10 eV. It stays above half of that from −1.48 to +0.08 eV. Within 1.5 eV of the Fermi level it is lowest (0.13) at +0.25 eV."]}, "run_times": {"this_property": ["Our DFT code, r²SCAN single point with density of states (4 atoms, 10×10×10 k-mesh, 18×18×18 k-mesh for the density of states): 15 s on 4 vCPUs (AMD EPYC)."]}}